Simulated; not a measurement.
{"formula": "AgAlS2", "space_group": "I-42d", "property": "point defect", "of": {"defect": "S vacancy"}, "method": {"name": "HSE06 supercell at one k-point, with the atoms held where r²SCAN left them after a search in PBEsol, and corrected for its size", "program": "VASP 6.6.1, with our DFT code for the band gap and the permittivities, and pydefect 0.10.1 for the correction", "known_error": "Seven anion vacancies' levels were 0.5 eV from measured ones on average."}, "notes": ["Charges from +2 to −4 were calculated, in a supercell of 48 atoms whose images lie 10.4 Å apart. There, at one mean-value k-point, away from Γ, VASP relaxed 19 defect structures with PBEsol, and then, with r²SCAN, the best at each charge that the defect held. A relaxation stops, often at its first step in the second functional, once it is predicted to gain under 4 meV more in the first or 8 meV in the second, and that gain is counted. One that runs out of steps may have up to 50 meV left. The size correction (after Kumagai and Oba) uses a static permittivity of 7.5 to 7.7 by axis.", "Only the nearest neighbours are listed, so longer bonds may be left out.", "The remaining notes are on the crystal's structure and ground state.", "r²SCAN puts Cu's and Ag's filled d levels too high, so such a compound's gap is typically 0.6 to 1.1 eV too narrow, and can close."], "caution": "Some of these results are doubtful; see the notes after them.", "values": {"host_band_gap_eV": 3.15, "stable_charges": [2, 0, -1], "transition_levels": [{"charges": "+2/0", "above_valence_band_eV": 1.06, "below_conduction_band_eV": 2.09}, {"charges": "0/-1", "above_valence_band_eV": 2.65, "below_conduction_band_eV": 0.51}]}, "structure": {"cell": {"a": 5.732, "c": 10.34}, "sites": [["Ag", "4a", 0, 0, 0], ["Al", "4b", 0, 0, 0.5], ["S", "8d", 0.2953, 0.25, 0.125]], "relaxed_in": "r²SCAN", "starting_structure": "a measured one from the Crystallography Open Database"}, "ground_state": {"method": "r²SCAN", "program": "our DFT code", "energy_above_hull_meV_per_atom": 0, "magnetic_order": "none"}, "notes_on_the_results": {"notes": ["VASP then ran HSE06 on five of the defect's structures and on the perfect cell, with the atoms held. Those are the states that were stable in r²SCAN or might become so, and the hybrid hasn't tested any other charge. The valence-band top is the perfect cell's highest level, moved by r²SCAN's step from its k-point to the true top, and the gap of 3.2 eV is HSE06's by our DFT code.", "As the Fermi level rises through the gap, the defect's charge goes from +2 to 0, then −1. (+2/0) lies 1.06 eV above the valence-band top and 2.09 eV below the conduction-band bottom. It takes more than one electron at once (negative U), and there the charge +1 lies 1.09 eV higher. (0/−1) lies 2.65 eV above the valence-band top and 0.51 eV below the conduction-band bottom.", "Counting from the valence-band top, the study from r²SCAN's energies, in the same gap, has (+2/0) at 0.96 eV; (0/−1) at 2.64 eV.", "At a charge of +2, its 2 nearest Al (at first 2.26 Å away) move about 0.85 Å outwards, and its 2 nearest Ag (at first 2.57 Å away) move about 0.65 Å outwards. At a charge of 0, one Ag atom nearby moves 1.3 Å towards the site, and then has 2 S at 2.64 to 2.97 Å, 1 Ag at 2.66 Å and 2 Al at 2.82 to 2.87 Å, while one other Ag atom moves 1.2 Å towards the site. At a charge of −1, with one unpaired electron and 61% of the atoms' spin on two Al and two Ag, one Ag atom nearby moves 1.4 Å towards the site, and then has 2 Al at 2.64 to 2.85 Å, 2 Ag at 2.67 to 3.14 Å and 2 S at 2.69 to 3.09 Å, while one other Ag atom moves 1.4 Å towards the site.", "HSE06 often makes so wide a gap too narrow, by a few tenths of an eV or, in the widest, by over 2 eV, so levels may lie further from one edge or both than is given, and one just inside the true gap may be missed."]}, "run_times": {"this_property": ["Our DFT code, r²SCAN single point (8 atoms, 75 k-points): 3 s on 4 vCPUs (AMD EPYC).", "Our DFT code, HSE06 single point with band energies (8 atoms, 75 k-points, bands at 2 k-points): 19 s on 16 vCPUs (AMD EPYC).", "Our DFT code, r²SCAN single point with band energies (8 atoms, 5×5×5 k-mesh, bands at 4 k-points): 4 s on 4 vCPUs (AMD EPYC).", "Our DFT code, r²SCAN DFPT Γ-point phonons, permittivity and Born charges with their ground state (8 atoms, 5×5×5 k-mesh, 5×5×5 k-mesh for the density and further k-points of its own for the field's response): 40 s on 16 vCPUs (Intel Xeon).", "pydefect, finite-size charge corrections, 29 runs: 1 to 2 s each on 4 vCPUs (AMD EPYC), summing to 57 s.", "Its runs, timed or not, include those on the perfect crystal, and the semilocal search for the defect's structures."]}}